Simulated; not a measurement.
{"formula": "In4Sn4Bi3", "space_group": "P-1", "property": "Mössbauer parameters", "of": {"nucleus": "119Sn"}, "method": {"name": "r²SCAN+rVV10", "program": "dft", "known_error": "In our tests its isomer shifts missed 27 measured ones by 0.12 mm/s on average, and its splittings were typically a quarter off, and too large for tin(II)."}, "notes": ["The parameters are for atoms at rest. Velocities are for the γ ray of 23.87 keV. The splitting has the sign of eQVzz, for the excited level's tabulated quadrupole moment Q of −132 mb (Stone, IAEA, INDC(NDS)-0833, 2021). A site's number counts its element's sites in the structure's order.", "The isomer shift is against CaSnO₃ or SnO₂, from the density at the nucleus by a straight line that is fitted to the measured shifts of 27 sites. How well it ranks similar crystals hasn't been tested.", "Spin–orbit coupling is left out, which can move the gradients at and beside In, Sn and Bi. In our tests it moved some heavy elements' by next to nothing, and Bi's in Bi₂Se₃ by over half.", "Where the asymmetry is near 1, the signs and Vzz's axis say little."], "caution": "The crystal's structure or ground state is in some doubt; see the notes after the results.", "values": {"sites": {"Sn1": {"isomer_shift_mm_per_s": 2.65, "quadrupole_splitting_mm_per_s": 0.64, "Vzz_1e21_V_per_m2": -7.67, "asymmetry": 0.03, "Vzz_axis": "along its bonds to Bi and In"}, "Sn2": {"isomer_shift_mm_per_s": 2.55, "quadrupole_splitting_mm_per_s": 0.44, "Vzz_1e21_V_per_m2": -4.75, "asymmetry": 0.82, "Vzz_axis": "along its bonds to Bi and In"}}, "mean_isomer_shift_mm_per_s": 2.6}, "structure": {"cell": {"a": 3.285, "b": 6.423, "c": 14.923, "alpha": 84.24, "beta": 95.89, "gamma": 89.53}, "sites": [["In", "2i", 0.1836, 0.4673, 0.367], ["In", "2i", 0.4497, 0.6262, 0.9101], ["Sn", "2i", -0.0913, 0.2812, 0.8143], ["Sn", "2i", 0.2691, 0.1798, 0.54], ["Bi", "1a", 0, 0, 0], ["Bi", "2i", 0.3592, 0.9056, 0.7258]], "relaxed_in": "r²SCAN+rVV10", "starting_structure": "a calculated one from the Alexandria database"}, "ground_state": {"method": "r²SCAN+rVV10", "program": "dft", "energy_above_hull_meV_per_atom": 69, "magnetic_order": "none"}, "notes_on_the_results": {"notes": ["At Sn2, a coarser mesh of k-points changes the quadrupole splitting by 0.03 mm/s.", "By Löwdin's projections, Sn1's valence shell holds 1.57 s and 2.38 p electrons, of which the p orbital along the axis of Vzz holds 0.84 electrons, and the two across it 0.77 each on average; Sn2's valence shell holds 1.53 s and 2.40 p electrons, of which the p orbital along the axis of Vzz holds 0.84 electrons, and the two across it 0.78 each on average. These counts move charge from anions to cations, so they compare only between sites with like neighbours, and to about 0.03 electron. In our tests an imbalance of under 0.2 electron followed the gradient poorly. In a few test crystals an s electron was worth about +3.6 mm/s of shift, and a p electron −0.4.", "The remaining notes are on the crystal's structure and ground state.", "The crystal's relaxation moved far from the starting structure."]}, "run_times": {"this_property": ["r²SCAN+rVV10 single point with electric field gradients, 2 runs (11 atoms): 24 s (312 k-points) and 52 s (684 k-points) on 16 vCPUs (AMD EPYC).", "r²SCAN+rVV10 single point (11 atoms, 312 k-points): 48 s on 16 vCPUs (AMD EPYC).", "Together these used 33 vCPU-minutes."]}}